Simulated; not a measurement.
{"formula": "La3Se4", "space_group": "I-43d", "property": "relaxed structure and ground state", "method": {"name": "optB88-vdW", "program": "VASP 6.6.1", "in_general": "The crystal is relaxed with density functional theory in VASP, a plane-wave PAW code, using optB88-vdW, a nonlocal van der Waals functional, with spin. DFT starts from a learned potential's guess (PET-MAD or PET-OMat) where that lies near the starting structure, and from the starting structure too where the guess goes far. A few collinear magnetic orders are tried wherever a moment survives, and the relaxation keeps the starting symmetry unless such an order lowers it. All this is at 0 K, for perfectly ordered crystals, without zero-point energy, spin–orbit coupling or a Hubbard U. VASP gives the energies, forces and stresses, and our own optimiser moves the atoms and the cell, with the stress corrected for the finite cutoff."}, "values": {"volume_Å3_per_atom": 26.86, "density_g_per_cm3": 6.47, "formation_energy_eV_per_atom": -2.109, "band_gap_eV": 0.0, "magnetic_order": "none"}, "structure": {"cell": {"a": 9.094}, "sites": [["La", "12a", 0.375, 0, 0.25], ["Se", "16c", 0.0751, 0.0751, 0.0751]], "relaxed_in": "optB88-vdW", "starting_structure": "a measured one from the Crystallography Open Database", "before_relaxation": {"space_group": "I-43d", "cell": {"a": 9.06}, "sites": [["La", "12a", 0.375, 0, 0.25], ["Se", "16c", 0.075, 0.075, 0.075]]}}, "measured": ["Measured at an unlisted temperature: a = 9.060 Å (Solid Compound of Transition Elements, Int. Conference Stuttgart 1979, page 114, 1973; COD 1537932). The relaxed volume is 1.1% larger. In the measured cell, the relaxed fractional coordinates put every atom within 0.01 Å of its measured place."], "notes_on_the_results": {"notes": ["Relaxed La₃Se₄: space group I-43d, 14 atoms in the primitive cell, 26.86 Å³ per atom, 6.47 g/cm³", "Neighbours: La has 8 Se (4 at 3.07 and 4 at 3.23 Å). Se has 6 La (3 at 3.07 and 3 at 3.23 Å).", "Formation energy: −2.109 eV per atom, from double hcp La (space group P6_3/mmc) and trigonal Se (space group P3_121).", "Magnetism: no moments. No lower state came from starting with parallel spins.", "Band gap (optB88-vdW): none, so it is a metal. The density of states at the Fermi level, averaged over about 0.1 eV, is 1.09 per eV per atom."]}, "run_times": {"this_calculation": ["VASP, optB88-vdW single point, 4 runs (14 atoms): from 58 s (4×4×4 k-mesh, light settings) to 2.3 min (5×5×5 k-mesh) on 16 vCPUs, summing to 6.9 min.", "The learned potential PET-OMat, finite-difference Hessian to precondition DFT's relaxation (14 atoms): 11 s on 4 vCPUs (Intel Xeon).", "VASP, optB88-vdW relaxation (14 atoms, 4×4×4 k-mesh, 3 steps): 4.5 min on 16 vCPUs (Intel Xeon).", "VASP, optB88-vdW single point with band energies (14 atoms, 5×5×5 k-mesh, bands at 32 k-points): 4.2 min on 16 vCPUs (Intel Xeon).", "Together these used 4.2 vCPU-hours."]}}